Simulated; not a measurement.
{"material": "amorphous Zn₄₆In₃₂Ga₂₂ oxide", "nominal_atomic_percent": {"Ga": 9.69, "In": 14.1, "O": 55.95, "Zn": 20.26}, "how_its_cells_were_made": "The learned potential PET-MAD-S 1.6 cooled 6 melts of about 101 atoms (starting temperature 3000 to 3500 K) at 66 to 77 K/ps, with its pressure corrected to DFT's, to 45% of their starting temperature, and then to 300 K in a few ps. VASP, in r²SCAN+rVV10 without spin, then relaxed each glass's atoms and volume at 0 K. Springs kept the hot anions from pairing. So fast a quench leaves more disorder than a real glass has, and the composition may really crystallise or unmix.", "cell": "Number 3 of 6. One cell's values scatter about the glass's.", "atoms_in_the_cell": {"Ga": 9, "In": 15, "O": 56, "Zn": 20}, "structure": {"method": "A learned potential's quench, last relaxed in r²SCAN+rVV10 by our DFT code.", "cubic_cell_side_angstrom": 10.925, "positions_angstrom": {"Ga": [[9.95, 2.51, 6.7], [7.08, 7.18, 1.73], [1.58, 2.19, 8.33], [5.57, 9.31, 7.72], [4.63, 7.72, 10.24], [0.81, 10.61, 6.27], [0.94, 6.85, 3.31], [4.22, 1.23, 9.92], [7.07, 1.18, 8.31]], "In": [[10.09, 8.25, 4.83], [1.92, 9.63, 9.4], [10.67, 4.27, 9.82], [3.83, 2.25, 2.39], [7.83, 9.37, 9.99], [1.12, 5.35, 7.1], [9.42, 4.69, 1.85], [3.91, 6.9, 2.39], [5.71, 1.4, 5.21], [6.43, 7.26, 4.91], [1.59, 6.73, 10.82], [4.61, 4.74, 10.65], [10.41, 9.11, 0.92], [7.84, 10.02, 3.02], [8.38, 10.51, 6.21]], "O": [[7.37, 10.17, 7.99], [5.29, 0.43, 8.68], [5.94, 8.7, 9.52], [7.59, 5.55, 2.37], [8.85, 4.67, 10.65], [10.41, 3.96, 7.7], [5.88, 7.57, 6.93], [3.21, 3.33, 4.13], [2.39, 5.76, 3.4], [8.88, 1.24, 7.41], [10.41, 6.65, 6.46], [7.67, 0.58, 4.47], [0.77, 1.53, 6.68], [2.28, 3.6, 7.36], [3.87, 9.03, 2.72], [8.67, 7.65, 8.77], [4.72, 0.67, 3.45], [6.94, 10.65, 1.28], [3.88, 6.31, 9.34], [4.18, 3.02, 9.51], [0.62, 2.41, 9.86], [7.44, 1.83, 9.99], [5.41, 6.99, 0.89], [10.24, 10.32, 5.34], [3.08, 8.51, 10.82], [6.47, 2.43, 7.05], [3.61, 9.09, 7.93], [9.62, 9.06, 2.86], [1.18, 8.11, 4.6], [3.05, 5.6, 0.88], [6.58, 3.15, 4.3], [5.11, 3.65, 1.49], [9.58, 3.28, 5.09], [0.77, 5.94, 9.06], [5.11, 6.01, 3.87], [10.24, 5.95, 3.53], [2.49, 10.27, 5.64], [9.27, 10.56, 10.84], [1.18, 10.49, 0.56], [7.72, 5.73, 5.78], [6.64, 8.31, 3.12], [1.11, 7.82, 1.74], [2.76, 6.42, 6.37], [5.4, 10.19, 5.92], [1.86, 2.54, 1.82], [8.87, 2.6, 1.97], [0.34, 8.32, 10.07], [2.57, 0.71, 8.92], [6.42, 5.22, 9.65], [8.31, 7.77, 0.5], [3.95, 1.72, 6.35], [0.82, 9.25, 7.57], [0.34, 5.03, 0.88], [8.16, 8.47, 5.57], [4.91, 4.72, 6.49], [3.96, 0.73, 0.71]], "Zn": [[9.55, 5.23, 5.25], [7.92, 7.1, 7.16], [3.69, 0.04, 7.19], [8.3, 1.2, 0.7], [2.41, 9.47, 1.57], [7.97, 6.34, 10.04], [7.3, 3.63, 10.0], [3.66, 5.07, 4.95], [6.71, 4.12, 6.05], [10.58, 7.68, 8.32], [5.12, 10.5, 1.78], [2.37, 2.51, 5.59], [4.48, 3.19, 7.59], [8.37, 2.38, 3.82], [1.87, 4.41, 2.02], [4.45, 6.3, 7.52], [3.98, 10.02, 4.44], [6.1, 4.42, 2.94], [1.21, 1.43, 0.49], [2.32, 8.3, 6.33]]}}, "density": {"method": "The volume that VASP's r²SCAN+rVV10 gave after the learned potential's quench.", "known_error": "It was 4% from the measured density (root mean square) in 45 oxide glasses and dense films.", "g_per_cm3": 5.8}, "thermal_conductivity": {"method": "Calculated by the harmonic theory of Allen and Feldman, in r²SCAN+rVV10 without spin, by our plane-wave PAW DFT code. That relaxed the cell's atoms again at its volume, to 0.003 eV/Å, and found its force constants by perturbation theory, at 500 eV and Γ. They were interpolated to 4×4×4 wavevectors, with the long-ranged forces of the Born charges. A mode's diffusivity sums its couplings to the others by the heat flux, and we gave that sum's delta function a Gaussian's standard deviation of 0.94 meV, which is four spacings of the lower half of the modes. The modes have Bose–Einstein statistics, and the structure is frozen at every temperature. Anharmonicity, the long free paths of sound waves, any electrons' heat and a film's interfaces are left out.", "known_error": "It usually reads low, and it failed its check on films. For about 55 bulk oxide glasses at room temperature, it gave a median 0.8 of the measured value, and 0.65 to 1.1 for eight in ten. About a quarter of those were measured as diffusivities, which we multiplied by our own heat capacities. For 19 oxide and nitride films the median was 0.8 too, but that range was 0.5 to 1.6, and it predicted the changes between one laboratory's films no better than assuming none. In–Zn and In–Ga–Zn oxides read 0.45 to 0.75, and no oxide of Hf or Zr could be checked. Other temperatures are nearly unchecked, and the cold values can be much lower still, as Si₃N₄'s was at 100 K.", "at_300_k_w_per_m_k": 0.718, "along_x_y_and_z_at_300_k_w_per_m_k": [0.701, 0.727, 0.726], "by_temperature_w_per_m_k": {"100 K": 0.422, "150 K": 0.544, "200 K": 0.625, "250 K": 0.68, "300 K": 0.718, "400 K": 0.763, "500 K": 0.788, "600 K": 0.802}}, "dielectric_response": {"method": "Perturbation theory in r²SCAN+rVV10 by our DFT code, on a shifted 2×2×2 mesh, with the ions' part from the harmonic modes at Γ. One soft mode can dominate that part in a cell.", "known_error": "These weren't themselves checked against measurements. In 356 oxide cells both constants were a median 2% above those of a method in VASP, whose static constant erred by about 25% against measured oxides. That one was 1.6 to 1.8 times too high for five of nine films with much La or Zr, and only 0.4 to 0.6 of the four highest measured constants, those of Nb₂O₅, SrTa₂O₆, LaLuO₃ and a bismuth borate.", "electronic_dielectric_constant": 4.12, "static_dielectric_constant": 12.2, "mean_born_charges_e": {"Ga": 2.87, "In": 3.17, "O": -2.05, "Zn": 2.08}}, "run_times": ["r²SCAN+rVV10 relaxation, perturbation theory with a field and Allen–Feldman sums in our DFT code (100 atoms): 702 s on 16 vCPUs (AMD EPYC)."]}